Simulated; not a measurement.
{"formula": "Sc3Rh4Sb", "space_group": "R-3m", "property": "plasma frequency and Fermi velocity", "method": {"name": "r²SCAN", "program": "The DFT code and BoltzTraP2 26.3.1", "known_error": "In our tests on 28 metals, its plasma frequencies missed the measured ones by 13% in the median and were mostly too high, most of all in the magnets Fe and FeSn, at 1.7 and 2.6 times the measured."}, "notes": ["BoltzTraP2 interpolated the bands from 169 irreducible k-points. The sums over the Fermi surface are at 300 K, without spin–orbit coupling. The plasma frequency is Drude's, unscreened. All electrons are taken to have one mean free path λ, which isn't calculated. Correlations that make electrons heavier are left out."], "structure": {"cell": {"a": 4.524, "c": 22.418}, "sites": [["Sc", "3a", 0, 0, 0], ["Sc", "6c", 0, 0, 0.2485], ["Rh", "6c", 0, 0, 0.1209], ["Rh", "6c", 0, 0, 0.3744], ["Sb", "3b", 0, 0, 0.5]], "relaxed_in": "r²SCAN", "starting_structure": "a calculated one from the Alexandria database"}, "values": {"plasma_frequency_eV": 3.01, "rms_fermi_velocity_1e5_m_per_s": 2.96, "resistivity_times_mean_free_path_1e-16_ohm_m2": 19.0, "lowest_plasma_frequency_eV": 2.98, "highest_plasma_frequency_eV": 3.07, "resistivity_times_mean_free_path_along_best_axis_1e-16_ohm_m2": 17.1, "resistivity_times_mean_free_path_along_worst_axis_1e-16_ohm_m2": 20.2}, "ground_state": {"method": "r²SCAN", "program": "dft", "energy_above_hull_meV_per_atom": 43, "magnetic_order": "none"}, "notes_on_the_results": {"notes": ["The plasma frequency is 2.98 eV in the ab plane and 3.07 along c, with a root mean square of 3.01. On their own k-mesh, these sums have 0.65 states per eV and atom at the Fermi level.", "The resistivity times λ is 20.2 × 10⁻¹⁶ Ω m² in the ab plane and 17.1 along c, with a harmonic mean of 19.0."]}, "run_times": {"this_property": ["r²SCAN single point with band energies (8 atoms, 392 k-points, bands at 58 k-points): 15 s on 4 vCPUs (AMD EPYC).", "r²SCAN single point with band energies, 2 runs (8 atoms, 392 k-points): 11 s (bands at 169 k-points) and 15 s (bands at 320 k-points) on 16 vCPUs (AMD EPYC).", "BoltzTraP2, band interpolation and Boltzmann transport, 2 runs (8 atoms): 3 s (3 bands, 58 irreducible k-points) and 3 s (4 bands, 169 irreducible k-points) on 4 vCPUs (AMD EPYC).", "Together these used 8.3 vCPU-minutes."]}}